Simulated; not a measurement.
{"formula": "Al2O3", "space_group": "C2/m", "property": "elastic stiffness", "method": {"name": "r²SCAN, from the stresses under strains of about 1% with the atoms relaxed, at 0 K", "program": "dft", "known_error": "In our tests of r²SCAN on semiconductors and insulators without moments, the bulk modulus was typically 6% from the measured one (167 crystals), and the shear modulus 4%, mostly too high (57)."}, "notes": ["The constants are the independent ones, in Voigt's notation, with x along a and y in the plane of a and b.", "The first three moduli are a polycrystal's, as Hill's means of Reuss's and Voigt's bounds, and they give the sound speeds and the Debye temperature. The hydrostatic bulk modulus is a single crystal's, in the limit of zero pressure. The minimum conductivity is Cahill's estimate of what vibrations alone would carry in the same solid fully disordered, at high temperature, and isn't the crystal's.", "An elastically stable crystal can still have unstable vibrations.", "The remaining notes are on the crystal's structure and ground state.", "A crystal with this formula and space group has been made, but this one began from another, predicted structure, and needn't have the same arrangement of atoms.", "The gap in r²SCAN is typically 20 to 30% too narrow, by our tests."], "values": {"bulk_modulus_GPa": 215, "shear_modulus_GPa": 120, "young_modulus_GPa": 304, "poisson_ratio": 0.26, "elastically_stable": true, "elastic_constants_GPa": {"C11": 413, "C12": 133, "C13": 103, "C22": 438, "C23": 101, "C33": 415, "C44": 100, "C55": 95.3, "C66": 145, "C15": 33.5, "C25": -38.1, "C35": -7.5, "C46": -47.2}, "density_g_per_cm3": 3.68, "hydrostatic_bulk_modulus_GPa": 215, "bulk_modulus_bounds_GPa": [215, 216], "shear_modulus_bounds_GPa": [111, 130], "universal_anisotropy_index": 0.87, "bulk_over_shear_modulus": 1.79, "young_moduli_along_x_y_z_GPa": [337, 360, 376], "linear_compressibilities_along_x_y_z_per_TPa": [1.52, 1.45, 1.68], "longitudinal_sound_speed_km_per_s": 10.1, "transverse_sound_speed_km_per_s": 5.72, "mean_sound_speed_km_per_s": 6.36, "debye_temperature_K": 903, "minimum_lattice_thermal_conductivity_W_per_m_K": 2.7}, "measured": ["Measured on Al2O3 (corundum, R-3c): Debye temperature 1030 K (298 K, from elastic constants, from room-temperature elastic moduli).", "Measured on Al2O3 (corundum, R-3c): Debye temperature 1026 K (298 K, from elastic constants, from room-temperature elastic data).", "Measured on Al2O3 (phase not stated): Debye temperature 986 K.", "Measured on Al2O3 (hexagonal, R-3c): Poisson's ratio 0.26 (ceramic).", "Measured on Al2O3 (phase not stated): Poisson's ratio 0.27 (ceramic, 99.7 wt.% purity).", "Measured on Al2O3 (R-3c): Poisson's ratio 0.23.", "Measured on Al2O3 (R-3c): Young's modulus 370 GPa (ceramic, sintered).", "Measured on Al2O3 (R-3c): Young's modulus 380 GPa (FP fiber).", "Measured on Al2O3 (rhombohedral, R-3c): Young's modulus 400 GPa (ceramic, 293 K).", "Measured on Al2O3 (phase not stated): bulk modulus 250 GPa.", "Measured on Al2O3 (corundum, R-3c): bulk modulus 253 GPa (adiabatic).", "Measured on Al2O3 (phase not stated): bulk modulus 252.1 GPa (adiabatic, ultrasonic).", "Measured on Al2O3 (hexagonal, R-3c): density 3970 kg/m³, or 3.97 g/cm³.", "Measured on Al2O3 (phase not stated): density 3.99 g/cm³ (theoretical density).", "Measured on Al2O3 (alumina): density 3.9 g/cm³.", "Measured on Al2O3 (corundum, R-3c): longitudinal speed of sound 10.83 km/s (298 K, isotropic average from elastic moduli).", "Measured on Al2O3 (phase not stated): longitudinal speed of sound 10.52 km/s (approximate).", "Measured on Al2O3 (corundum, R-3c): longitudinal speed of sound 10.83 km/s.", "Measured on Al2O3 (R-3c): shear modulus 163 GPa (ceramic, pore-free).", "Measured on Al2O3 (phase not stated): shear modulus 148.2 GPa.", "Measured on Al2O3 (phase not stated): shear modulus 152 GPa (ceramic, 298 K, 99.5% Al2O3).", "Measured on Al2O3 (sapphire, R-3c): transverse speed of sound 6.42 km/s.", "Measured on Al2O3 (R-3c): transverse speed of sound 6.35 km/s (Voigt-Reuss-Hill average of measured elastic constants).", "Measured on Al2O3 (R-3c): transverse speed of sound 6.4 km/s (ceramic, 298 K, density 3.90 g/cm3)."], "structure": {"cell": {"a": 9.663, "b": 5.623, "c": 13.546, "beta": 90.57}, "sites": [["Al", "4e", 0.25, 0.25, 0], ["Al", "4i", 0.0027, 0, 0.1224], ["Al", "4i", 0.1664, 0, 0.6609], ["Al", "4i", 0.3246, 0, 0.2072], ["Al", "4i", 0.3329, 0, 0.4528], ["Al", "4i", 0.348, 0, 0.8396], ["Al", "8j", 0.0791, 0.2445, 0.34], ["O", "4i", 0.0037, 0, 0.7418], ["O", "4i", 0.1638, 0, 0.4063], ["O", "4i", 0.177, 0, 0.9165], ["O", "4i", 0.3211, 0, 0.0791], ["O", "4i", 0.3361, 0, 0.5874], ["O", "4i", 0.4945, 0, 0.7475], ["O", "8j", 0.0846, 0.2477, 0.5938], ["O", "8j", 0.0953, 0.2509, 0.0862], ["O", "8j", 0.2394, 0.2711, 0.2544]], "relaxed_in": "r²SCAN", "starting_structure": "a calculated one from the Alexandria database"}, "ground_state": {"method": "r²SCAN", "program": "dft", "energy_above_hull_meV_per_atom": 53, "magnetic_order": "none"}, "notes_on_the_results": {"notes": ["The remaining notes are on the crystal's structure and ground state.", "The crystal lies 53 meV per atom above another structure of this formula, a measured one (COD 2300448) in space group R-3c."]}, "run_times": {"this_property": ["r²SCAN relaxation in a fixed cell for the elastic constants, 9 runs (40 atoms, 48 k-points): from 10 s (2 steps) to 43 s (4 steps) on 16 vCPUs (AMD EPYC), summing to 3.6 min."]}}